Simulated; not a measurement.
{"formula": "La7Ag", "space_group": "Fm-3m", "property": "Bader charges", "method": {"name": "r²SCAN, with Bader's analysis of the density", "program": "our DFT code", "known_error": "In our tests on over 100 crystals, our DFT code's and VASP's mean charges of an element differed by 0.01 e in the median, and by about 0.3 e at most, in perchlorates, where our DFT code's match a calculation with all the electrons."}, "notes": ["Sites are numbered by element in the order of the structure's list, and are given only where an element's atoms differ by 0.05 e or more.", "A Bader charge is not an oxidation state: in a salt it's usually smaller, and in an alloy it also counts how the atoms share the space.", "Our own script averages the atoms' charges, and gives any maximum of the density on a bond between two like atoms of a non-metal or metalloid to those atoms.", "Electrons between the atoms, as in an electride, count as an atom's unless the density has a maximum there."], "structure": {"cell": {"a": 10.241}, "sites": [["La", "4a", 0, 0, 0], ["La", "24d", 0, 0.25, 0.25], ["Ag", "4b", 0.5, 0.5, 0.5]], "relaxed_in": "r²SCAN", "starting_structure": "a calculated one from the Alexandria database"}, "values": {"mean_charges_e": {"La": 0.21, "Ag": -1.45}, "charges_of_unlike_sites_e": {"La1": -0.24, "La2": 0.28}, "mean_basin_volumes_Å3": {"La": 33.1, "Ag": 36.6}}, "ground_state": {"method": "r²SCAN", "program": "our DFT code", "energy_above_hull_meV_per_atom": 79, "magnetic_order": "none"}, "run_times": {"this_property": ["Our DFT code, r²SCAN single point with Bader charges (8 atoms, 7×7×7 k-mesh): 18 s on 4 vCPUs (Intel Xeon)."]}}